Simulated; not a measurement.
{"formula": "Cs4ScNp3S8", "space_group": "R-3m", "property": "effective masses", "method": {"name": "r²SCAN+rVV10 without spin–orbit coupling or phonons, as the bare bands' conductivity masses, averaged over each edge's carriers at 300 K", "program": "The DFT code and BoltzTraP2 26.3.1", "known_error": "We have no test on magnets or on f bands, whose masses depend strongly on the functional."}, "notes": ["A carrier's mass is the harmonic mean over directions.", "The distance to the next band is the least at one k-point, among the states within 0.1 eV of the edge.", "A density-of-states mass is that of one band with both spins which would hold as many carriers.", "Spin–orbit coupling splits a degenerate valence top, and can make the holes' density-of-states mass lighter.", "The moments are held in their order, which a real crystal may have lost at 300 K. Another order, even of nearly the same energy, can halve or double a heavy mass.", "The calculated cell is nearly 4 copies of a smaller one. That folds the bands, so the next band can be the same one, brought from another wavevector.", "In reality an actinide's 5f bands are much changed by spin–orbit coupling and by correlation, which are left out, so the figures for any edge that is made of them are only a rough guide.", "The remaining notes are on the crystal's structure and ground state.", "A partly filled 5f shell has several states in r²SCAN, and a calculation can end in one that is up to 0.1 eV per atom above the lowest, with another gap and another ranking of the magnetic orders.", "The ground state's moments on neptunium are the spins alone, without the orbital moments that spin–orbit coupling brings. The real moments on neptunium, and their order, may be quite different, or they may vanish.", "r²SCAN puts the filled 5f levels of neptunium too high and the empty ones too low, so the real gap may be much wider than r²SCAN's.", "With spin–orbit coupling a gap in r²SCAN+rVV10 is usually too narrow, so it needn't be nearer the real one than the gap without.", "r²SCAN+rVV10 can choose the wrong magnetic order, or give one to a crystal that really has none."], "caution": "Some of these results are doubtful; see the notes after them.", "structure": {"cell": {"a": 8.208, "c": 23.984}, "sites": [["Cs", "3a", 0, 0, 0], ["Cs", "9e", 0.5, 0, 0], ["Sc", "3b", 0, 0, 0.5], ["Np", "9d", 0.5, 0, 0.5], ["S", "6c", 0, 0, 0.229], ["S", "18h", 0.1583, 0.8417, 0.5601]], "relaxed_in": "r²SCAN+rVV10", "starting_structure": "a calculated one from the Alexandria database"}, "values": {"electron_mass_mₑ": 0.45, "electron_masses_by_direction_mₑ": {"in the ab plane": 0.38, "along c": 0.68}, "electron_density_of_states_mass_mₑ": 0.47, "effective_density_of_conduction_states_at_300_K_per_cm3": 8e+18, "distance_to_the_next_conduction_band_of_its_spin_eV": 0.01, "distance_to_the_conduction_bottom_of_the_other_spin_eV": 0.28, "hole_mass_mₑ": 1.2, "hole_masses_by_direction_mₑ": {"in the ab plane": 0.85, "along c": 12}, "hole_density_of_states_mass_mₑ": 1.6, "effective_density_of_valence_states_at_300_K_per_cm3": 5e+19, "distance_to_the_next_valence_band_of_its_spin_eV": 0.0, "distance_to_the_valence_top_of_the_other_spin_eV": 2.17}, "ground_state": {"method": "r²SCAN+rVV10", "program": "dft", "energy_above_hull_meV_per_atom": 13, "magnetic_order": "ferromagnetic", "kind_of_order_is_decided_in_this_method": false}, "notes_on_the_results": {"notes": ["Spin–orbit coupling, which is left out, takes much of r²SCAN+rVV10's gap, so the real masses may be far from these, and even several times lighter.", "Two bands of one spin meet at the valence top, to within 5 meV.", "The gap of these bands, 0.25 eV, is well under HSE06's, 1.10, so their edges may be other states than the real ones, or have other shapes.", "The remaining notes are on the crystal's structure and ground state.", "The magnetic order is undecided, since the lowest states are too close to rank with confidence.", "The gap depends on the order: in r²SCAN+rVV10 and on the same k-points, another state, with opposed spins and no net moment, has a gap that is 0.12 eV wider."]}, "run_times": {"this_property": ["r²SCAN+rVV10 single point with band energies, 6 runs (16 atoms, 98 k-points, spin-polarised): from 1.9 min (bands at 320 k-points) to 6.7 min (bands at 250 k-points) on 16 vCPUs, summing to 24 min.", "BoltzTraP2, band interpolation and Boltzmann transport (16 atoms, 11 bands, 515 irreducible k-points): 12 s on 4 vCPUs (Intel Xeon).", "Together these used 6.4 vCPU-hours."]}}